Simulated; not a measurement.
{"material": "amorphous Si₇₀Y₃₀ oxide", "nominal_atomic_percent": {"O": 64.91, "Si": 24.56, "Y": 10.53}, "how_its_cells_were_made": "The learned potential PET-MAD-S 1.6 cooled 6 melts of about 98 atoms (starting temperature 4000 to 4400 K) at 87 to 96 K/ps, with its pressure corrected to DFT's, to 45% of their starting temperature, and then to 300 K in a few ps. VASP, in r²SCAN+rVV10 without spin, then relaxed each glass's atoms and volume at 0 K. Springs kept the hot anions from pairing. So fast a quench leaves more disorder than a real glass has, and the composition may really crystallise or unmix.", "cell": "Number 5 of 6. One cell's values scatter about the glass's.", "atoms_in_the_cell": {"O": 66, "Si": 24, "Y": 12}, "structure": {"method": "A learned potential's quench, last relaxed in r²SCAN+rVV10 by our DFT code.", "cubic_cell_side_angstrom": 11.07, "positions_angstrom": {"O": [[8.92, 2.22, 2.38], [9.96, 4.37, 3.1], [0.68, 7.52, 4.6], [7.34, 8.99, 4.65], [10.21, 5.22, 0.12], [1.05, 6.89, 7.4], [5.41, 3.26, 0.08], [6.32, 7.11, 3.17], [0.21, 1.95, 3.71], [11.05, 10.6, 6.67], [5.06, 2.6, 8.22], [0.47, 4.24, 8.84], [7.41, 1.26, 0.63], [1.6, 6.3, 10.38], [7.79, 5.96, 1.34], [2.5, 8.44, 8.98], [6.58, 0.39, 8.79], [9.07, 6.34, 4.5], [7.9, 3.0, 7.64], [5.26, 0.28, 4.99], [6.43, 5.66, 5.55], [1.73, 0.26, 0.2], [5.25, 10.4, 2.36], [4.32, 0.77, 0.59], [2.27, 4.27, 3.45], [0.78, 8.75, 2.25], [7.45, 9.19, 7.74], [2.36, 0.67, 6.07], [0.24, 2.71, 1.33], [9.87, 11.01, 1.22], [3.0, 1.06, 2.88], [1.07, 10.22, 4.34], [9.85, 9.32, 3.93], [4.45, 4.81, 6.9], [0.15, 1.85, 7.87], [5.01, 9.56, 6.73], [2.57, 6.58, 2.32], [8.3, 8.44, 2.12], [3.64, 7.12, 7.07], [8.74, 6.96, 10.21], [5.3, 8.93, 9.33], [3.22, 8.97, 3.18], [6.11, 8.04, 0.73], [2.59, 3.01, 7.71], [9.56, 6.44, 7.2], [2.66, 8.49, 0.52], [0.79, 3.81, 6.14], [7.95, 10.92, 2.9], [3.2, 4.53, 0.97], [7.97, 9.86, 10.27], [7.88, 4.16, 10.69], [4.56, 6.72, 4.81], [2.18, 9.17, 6.49], [6.99, 2.28, 5.12], [5.49, 1.93, 2.9], [3.53, 0.34, 9.22], [6.03, 7.19, 7.32], [8.97, 3.92, 5.4], [7.21, 4.65, 3.48], [3.86, 4.6, 9.45], [4.82, 4.97, 2.93], [9.24, 0.11, 8.41], [4.33, 2.61, 5.28], [0.23, 8.39, 10.21], [9.26, 1.38, 6.09], [2.8, 2.57, 10.59]], "Si": [[8.22, 2.65, 6.12], [1.42, 10.46, 5.93], [3.94, 3.74, 10.82], [5.54, 1.8, 4.6], [1.81, 7.9, 10.33], [10.18, 0.76, 7.26], [5.81, 5.79, 4.01], [2.32, 7.88, 7.47], [8.63, 5.56, 11.04], [3.01, 0.9, 10.59], [0.95, 3.26, 7.66], [7.83, 10.44, 8.76], [8.55, 0.75, 1.68], [0.31, 8.83, 3.85], [2.41, 8.17, 2.1], [10.44, 2.87, 2.68], [7.06, 7.36, 1.76], [8.71, 4.84, 4.09], [4.89, 6.3, 6.4], [3.23, 5.12, 2.53], [4.46, 0.72, 2.25], [5.79, 8.74, 7.86], [8.32, 9.45, 3.48], [4.0, 3.79, 8.02]], "Y": [[4.35, 0.61, 7.24], [11.06, 5.87, 5.73], [2.22, 2.56, 4.74], [5.02, 9.24, 4.35], [5.76, 10.0, 11.06], [9.6, 8.95, 0.23], [6.9, 3.4, 1.63], [6.91, 2.51, 9.42], [7.97, 7.32, 6.18], [1.02, 4.24, 11.01], [0.97, 0.42, 2.13], [10.67, 6.41, 9.06]]}}, "density": {"method": "The volume that VASP's r²SCAN+rVV10 gave after the learned potential's quench.", "known_error": "It was 4% from the measured density (root mean square) in 45 oxide glasses and dense films.", "g_per_cm3": 3.42}, "thermal_conductivity": {"method": "Calculated by the harmonic theory of Allen and Feldman, in r²SCAN+rVV10 without spin, by our plane-wave PAW DFT code. That relaxed the cell's atoms again at its volume, to 0.003 eV/Å, and found its force constants by perturbation theory, at 500 eV and Γ. They were interpolated to 4×4×4 wavevectors, with the long-ranged forces of the Born charges. A mode's diffusivity sums its couplings to the others by the heat flux, and we gave that sum's delta function a Gaussian's standard deviation of 1.3 meV, which is four spacings of the lower half of the modes. The modes have Bose–Einstein statistics, and the structure is frozen at every temperature. Anharmonicity, the long free paths of sound waves, any electrons' heat and a film's interfaces are left out.", "known_error": "It usually reads low, and it failed its check on films. For about 55 bulk oxide glasses at room temperature, it gave a median 0.8 of the measured value, and 0.65 to 1.1 for eight in ten. About a quarter of those were measured as diffusivities, which we multiplied by our own heat capacities. For 19 oxide and nitride films the median was 0.8 too, but that range was 0.5 to 1.6, and it predicted the changes between one laboratory's films no better than assuming none. In–Zn and In–Ga–Zn oxides read 0.45 to 0.75, and no oxide of Hf or Zr could be checked. Other temperatures are nearly unchecked, and the cold values can be much lower still, as Si₃N₄'s was at 100 K.", "at_300_k_w_per_m_k": 0.818, "along_x_y_and_z_at_300_k_w_per_m_k": [0.818, 0.767, 0.87], "by_temperature_w_per_m_k": {"100 K": 0.437, "150 K": 0.588, "200 K": 0.691, "250 K": 0.764, "300 K": 0.818, "400 K": 0.891, "500 K": 0.937, "600 K": 0.966}}, "dielectric_response": {"method": "Perturbation theory in r²SCAN+rVV10 by our DFT code, on a shifted 2×2×2 mesh, with the ions' part from the harmonic modes at Γ. One soft mode can dominate that part in a cell.", "known_error": "These weren't themselves checked against measurements. In 356 oxide cells both constants were a median 2% above those of a method in VASP, whose static constant erred by about 25% against measured oxides. That one was 1.6 to 1.8 times too high for five of nine films with much La or Zr, and only 0.4 to 0.6 of the four highest measured constants, those of Nb₂O₅, SrTa₂O₆, LaLuO₃ and a bismuth borate.", "electronic_dielectric_constant": 2.81, "static_dielectric_constant": 8.46, "mean_born_charges_e": {"O": -1.86, "Si": 3.3, "Y": 3.66}}, "run_times": ["r²SCAN+rVV10 relaxation, perturbation theory with a field and Allen–Feldman sums in our DFT code (102 atoms): 477 s on 16 vCPUs (AMD EPYC)."]}